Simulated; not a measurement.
{"formula": "LiAlOS", "space_group": "Pmc2_1", "property": "effective masses", "method": {"name": "r²SCAN without spin–orbit coupling or phonons, as the bare bands' conductivity masses, averaged over each edge's carriers at 300 K", "program": "The DFT code and BoltzTraP2 26.3.1", "known_error": "In our tests against HSE06 with spin–orbit coupling, r²SCAN's mean masses were 8% off for the electrons of 12 semiconductors and 13% off for the holes of nine, which were mostly too light."}, "notes": ["A carrier's mass is the harmonic mean over directions.", "The distance to the next band is the least at one k-point, among the states within 0.1 eV of the edge.", "Coordinates of k are in the reciprocal axes of the conventional cell.", "The remaining notes are on the crystal's structure and ground state.", "The gap in r²SCAN is typically 20 to 30% too narrow, by our tests."], "values": {"electron_mass_mₑ": 0.41, "electron_masses_by_direction_mₑ": {"along c": 0.4, "along a": 0.41, "along b": 0.43}, "electron_density_of_states_mass_mₑ": 0.4, "effective_density_of_conduction_states_at_300_K_per_cm3": 6.4e+18, "conduction_bottom_at": "Γ", "distance_to_the_next_conduction_band_eV": 0.68, "hole_mass_mₑ": 1.2, "hole_masses_by_direction_mₑ": {"along c": 0.85, "along a": 1.3, "along b": 1.8}, "hole_density_of_states_mass_mₑ": 1.9, "effective_density_of_valence_states_at_300_K_per_cm3": 6.7e+19, "valence_top_at": "near k = (0.5, 0.01, 0.42)", "distance_to_the_next_valence_band_eV": 0.0}, "structure": {"cell": {"a": 3.56, "b": 6.443, "c": 5.272}, "sites": [["Li", "2a", 0, 0.2156, 0], ["Al", "2b", 0.5, 0.376, 0.4065], ["O", "2b", 0.5, 0.3867, 0.0718], ["S", "2a", 0, 0.188, 0.5264]], "relaxed_in": "r²SCAN", "starting_structure": "a calculated one from the Open Quantum Materials Database"}, "ground_state": {"method": "r²SCAN", "program": "dft", "energy_above_hull_meV_per_atom": 71, "magnetic_order": "none"}, "run_times": {"this_property": ["r²SCAN single point with band energies, 4 runs (8 atoms, 90 k-points): from 6 s (bands at 1 k-point) to 18 s (bands at 228 k-points) on 4 vCPUs (Intel Xeon), summing to 49 s.", "r²SCAN single point with band energies, 3 runs (8 atoms, 90 k-points): from 5 s to 8 s (both of those: bands at 320 k-points) on 16 vCPUs (Intel Xeon), summing to 20 s.", "BoltzTraP2, band interpolation and Boltzmann transport (8 atoms, 4 bands, 721 irreducible k-points): 30 s on 4 vCPUs (AMD EPYC).", "Together these used 11 vCPU-minutes."]}}